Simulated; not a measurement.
{"film": "amorphous In–Ga–Zn oxide (In:Ga:Zn = 10:1:1)", "defect": "one added H", "method": "Plane-wave PAW DFT in VASP 6.6.1, with the potentials In_d, Ga_d_GW, Zn, O and H, at 450 eV, in a periodic amorphous cell of about 72 metal atoms, made self-consistent at the one k-point (¼, ¼, ¼). Each run begins with a rough one in PBEsol, which in a charged cell gives a BRMIX warning, as it starts from neutral atoms. Every run is a single point at a structure that r²SCAN relaxed in our DFT code, in a cell that a learned potential had quenched. A defect's structure is a minimum from a search about one site. It needn't be the lowest there, nor its charge the stable one. The cell has one defect for about 100 O, and a uniform background cancels any charge. Its O are matched to the perfect film's by the least movement, which also names any vacant site, and a distance from the defect is from the nearest of that site and its H. r²SCAN and LAK are meta-GGAs, and HSE06 is a screened hybrid. A quadrupole coupling, as NMR sees it, is C_Q = eQV_zz/h, where V_zz is the largest principal value in size of the electric field gradient at the nucleus, with the atoms at rest and no spin. η is that tensor's asymmetry, from 0 to 1, and near 1 the sign of C_Q means little. Q is 2.85783 for ²H, −25.58 for ¹⁷O, 772 for ¹¹⁵In, 107 for ⁷¹Ga and 122 for ⁶⁷Zn, in mb (Pyykkö, Mol. Phys. 116, 1328, 2018), the last good to 8%. The cores are frozen, so their polarisation is left out. The atoms described are any H, any hydroxyl's O, the nearest metal to any H on metal and, where electrons are trapped, the nearby metal or pair of metals whose spheres gain most s electrons in r²SCAN. Beside an H, those must also match the metals that hold the electrons in our DFT code. If that leaves no O or no metal, the most changed one is added, which is that within 4 Å whose 1s level the defect moves most, up or down. In, Ga and Zn count as bonded to O within 2.65, 2.35 and 2.5 Å, and to H within 2.45, 2.2 and 2.25, and H to O within 1.3.", "film's_making": "The film is modelled by 7 cubic, periodic and stoichiometric cells of 177 atoms, with no surface and no hydrogen of their own. A learned potential cooled each from a melt, at 30 K/ps from 1,900 to 700 K, at no pressure. Most compositions were cooled more slowly, but those like this one then tend to crystallise. 1 more of this film's cells was dropped for beginning to crystallise. r²SCAN relaxed the cells to zero pressure, though a cube keeps a shear stress of about 1 GPa, and aged them: it put a vacancy (neutral, and +2) or a proton at each O, or a hydride beside each metal atom, relaxed, undid that and relaxed again, and kept any form that was over 0.04 eV lower with no O–O or metal–metal bond. A wider search can still find lower ones. A sputtered or ALD film isn't made so, and its structure may differ.", "known_errors": "Against PySCF's r²SCAN with all electrons in 11 small molecules, the gradients at In, Ga and Zn were on average 10 to 12% too small with the usual potentials, and 2 to 4% with semicore ones, which free the next s and p shells. With either they were about 4% too small at O, and 3% too large at H. In four cells of amorphous InGaZnO₄, semicore potentials raised In's by 10%, Ga's by 9% and Zn's by 4%. No value here is corrected for that. In five defects' cells with the usual potentials, a cutoff of 600 eV or four k-points moved an element's in r²SCAN by under 1% on average. No larger cell was tried, and no second code has repeated a film.", "lab_check": "Against seven measured couplings of Zn, Ga and O in crystalline oxides and hydroxides, r²SCAN's median miss was 20%, which misses our bar of 15%, LAK's 20% and HSE06's 18%. r²SCAN's were 20 to 26% too small at three Ga, 43% at the one Zn, and up to 17% too large at three O. With semicore potentials, which we tried afterwards, its median miss was 18%. We found none at In or H, or in a film.", "series": "Quadrupole couplings: added H atoms in amorphous In–Ga–Zn oxide (In:Ga:Zn = 10:1:1)", "cell": {"name": "cell 5, site 95", "atoms_with_no_defect": "In60 Ga6 Zn6 O105", "side_Å": 13.35, "film's_density_g/cm³": 6.57}, "charge": "−1", "hydrogen_is": "H on metal", "atoms_within_4_Å_of_the_defect_or_described_below,_by_their_numbers_in_this_cell,_xyz_in_Å": "H 177: 0.00 0.00 0.00; Zn 66: 1.78 -0.14 0.50; Ga 60: -0.07 -1.30 -1.48; In 58: -1.55 -0.75 1.17; O 169: -0.83 0.27 -2.27; O 116: 0.35 -1.15 2.17; O 172: 1.81 -1.34 -1.18; O 95: -1.04 -2.42 -0.34; O 145: 2.20 1.38 -0.91; O 142: -1.67 1.18 1.99; O 91: -3.07 -0.06 -0.14; In 47: -2.39 1.47 -1.36; In 7: 0.74 1.99 -2.29; O 140: 2.18 1.17 1.99; Ga 62: 1.08 0.17 3.21; O 123: 0.19 3.45 0.82; O 117: -0.92 2.96 -1.91; In 24: 2.16 2.92 0.64; O 129: 3.33 -1.29 1.18; O 101: -0.07 -2.05 -3.16; In 38: 2.51 -2.97 0.07; In 21: 3.11 -0.08 -2.39; In 1: -0.59 2.91 2.65", "about_this_form": ["This form came from a search for H on metal, which usually isn't the lowest at this charge: in r²SCAN a hydroxyl beside a metal–metal bond is often lower."], "nuclei": [{"nucleus": "²H of atom 177", "is": "an H on metal", "neighbours_(and_how_many_O_each_metal_has)": "Zn at 1.85 Å (5 O), Ga at 1.97 Å (4 O), In at 2.08 Å (5 O); nearest O at 2.44 and 2.48 Å", "C_Q_MHz": {"r²SCAN": -0.02, "LAK": -0.021, "HSE06": -0.022}, "η": {"r²SCAN": 0.92, "LAK": 0.93, "HSE06": 0.92}}, {"nucleus": "¹⁷O of atom 101", "is": "the most changed O within 4 Å", "neighbours_(and_how_many_O_each_metal_has)": "Ga at 1.84 Å (4 O), In at 2.05 Å (6 O), In at 2.10 Å (5 O)", "from_the_defect_Å": 3.77, "in_the_perfect_film": "Ga at 1.81 Å (4 O), In at 2.09 Å (5 O), In at 2.11 Å (5 O)", "moved_from_there_Å": 0.4, "in_the_perfect_film_in_r²SCAN": {"C_Q_MHz": 5.05, "η": 0.33}, "C_Q_MHz": {"r²SCAN": 4.43, "LAK": 4.02, "HSE06": 4.7}, "η": {"r²SCAN": 0.38, "LAK": 0.36, "HSE06": 0.38}}, {"nucleus": "⁶⁷Zn of atom 66", "is": "the nearest metal to an H on metal", "neighbours": "O at 2.02, 2.05, 2.07, 2.11 and 2.42 Å; H at 1.85 Å; nearest metal Ga at 2.82 Å", "from_the_defect_Å": 1.85, "in_the_perfect_film": "O at 2.00, 2.04, 2.04, 2.07 and 2.07 Å; nearest metal Ga at 2.74 Å", "moved_from_there_Å": 0.18, "in_the_perfect_film_in_r²SCAN": {"C_Q_MHz": 14.2, "η": 0.25}, "C_Q_MHz": {"r²SCAN": 17.2, "LAK": 17.6, "HSE06": 17.2}, "η": {"r²SCAN": 0.68, "LAK": 0.67, "HSE06": 0.68}}], "other_atoms_within_4_Å": {"columns": "the atom (and its neighbours), its distance from the defect in Å, C_Q in MHz in the perfect film in r²SCAN, the same here in r²SCAN, LAK and HSE06, and η here in r²SCAN", "rows": ["Ga 60 (4 O and 1 H, was 4 O) 1.97 -8.8 -9.6 -9.6 -10.0 0.31", "In 58 (5 O and 1 H, was 5 O) 2.08 213 -119 -117 -124 0.91", "O 169 (In3Ga, was In2Ga) 2.43 -2.93 2.17 1.97 2.26 0.83", "O 116 (In2GaZn, was InGaZn) 2.48 3.66 -4.26 -4.10 -4.43 0.21", "O 172 (In2GaZn) 2.55 3.13 3.55 3.38 3.72 0.29", "O 95 (In3Ga) 2.65 2.57 2.10 1.99 2.21 0.88", "O 145 (In3Zn) 2.75 3.45 3.83 3.66 4.03 0.25", "O 142 (In3) 2.86 5.39 5.42 5.00 5.71 0.23", "O 91 (In3) 3.07 5.57 5.96 5.51 6.27 0.17", "In 47 (5 O) 3.12 258 286 282 300 0.55", "In 7 (5 O) 3.13 -374 -366 -363 -387 0.32", "O 140 (In2GaZn) 3.17 3.62 4.14 3.92 4.33 0.42", "Ga 62 (4 O) 3.39 18.6 -19.1 -19.1 -20.1 0.87", "O 123 (In3) 3.56 5.02 5.38 4.94 5.70 0.12", "O 117 (In3) 3.64 3.73 3.83 3.47 4.07 0.80", "In 24 (5 O) 3.69 200 148 145 155 0.76", "O 129 (In3Zn) 3.76 -1.81 -1.85 -1.70 -1.97 0.85", "In 38 (5 O) 3.89 -157 -154 -151 -164 0.85", "In 21 (6 O) 3.92 -131 -151 -149 -160 0.29", "In 1 (5 O) 3.98 157 164 162 172 0.54"]}, "run_times": ["r²SCAN ground state, with core levels and field gradients, in VASP, 2 runs (177 to 178 atoms): 685 to 831 s each on 16 vCPUs (AMD EPYC).", "LAK ground state, with core levels and field gradients, in VASP (178 atoms): 1,098 s on 16 vCPUs (AMD EPYC).", "HSE06 ground state, with core levels and field gradients, in VASP (178 atoms): 2,667 s on 16 vCPUs (Intel Xeon)."]}